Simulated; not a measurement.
{"formula": "Pt8In2As", "space_group": "P4/mmm", "property": "surface energy and work function", "of": {"face": "(1 0 1)", "terminations": ["Pt, with Pt at 0.68 Å beneath it as cut", "Pt, with In at 0.69 Å beneath it as cut"]}, "method": {"name": "r²SCAN on a slab", "program": "dft", "known_error": "In our r²SCAN tests, work functions were 0.2 eV too low on average and up to 0.7 (37 faces of 16 crystals), and five elements' mean surface energies within 21% of measurement; compounds' are untested."}, "notes": ["The surface stress is rough: in our test on one face of a metal, it went from 0.8 to 1.9 N/m with the mesh and the thickness.", "The cut isn't flat, but goes round some atoms.", "The cut breaks 27.3 Pt–Pt (2.83 to 3.07 Å), 16.8 Pt–In (2.83 to 2.86 Å) and 4.2 Pt–As (2.52 Å) bonds per nm², for the two new faces together.", "The slab's two sides differ, so its energy and stress are their means, and any pair of numbers is in the order of the terminations.", "The slab is bare and stoichiometric. A learned potential (PET-OMat) chose its cut and starting positions, from which r²SCAN relaxed it, with its middle held. A reconstruction may have been missed, and no other thickness was tried.", "The values leave out spin–orbit coupling."], "values": {"mean_surface_energy_J_per_m2": 1.68, "work_function_eV": [5.06, 4.73], "mean_tensile_surface_stress_averaged_over_directions_N_per_m": 1.4, "outer_atoms_move_out_from_slab_middle_A": [{"Pt": -0.21}, {"Pt": -0.26}]}, "structure": {"cell": {"a": 4.008, "c": 11.182}, "sites": [["Pt", "2e", 0, 0.5, 0.5], ["Pt", "2g", 0, 0, 0.3206], ["Pt", "4i", 0, 0.5, 0.1373], ["In", "2h", 0.5, 0.5, 0.3194], ["As", "1a", 0, 0, 0]], "relaxed_in": "r²SCAN", "starting_structure": "a calculated one from the Materials Project", "slab": {"atoms": 33, "thickness_A": 11.3, "surface_cell": {"a": 4.01, "b": 11.88, "gamma": 90.0}}}, "ground_state": {"method": "r²SCAN", "program": "dft", "energy_above_hull_meV_per_atom": 0, "magnetic_order": "none"}, "notes_on_the_results": {"notes": ["Another cut of this face gives 1.7 J/m²."]}, "run_times": {"this_property": ["The learned potential PET-OMat, first guess at the structure, which DFT may not use (11 atoms): 7 s on 4 vCPUs (Intel Xeon).", "The learned potential PET-OMat, screening and relaxations of candidate slabs, 3 runs (at most 112 atoms): from 29 s (1 face) to 5.0 min (13 faces) on 16 vCPUs (AMD EPYC), summing to 6.7 min.", "r²SCAN relaxation in a fixed cell, 4 runs (cell with vacuum): from 17 s (22 atoms, 49 k-points, 4 steps) to 2.2 min (66 atoms, 20 k-points, 5 steps) on 16 vCPUs (AMD EPYC), summing to 5.1 min.", "r²SCAN single point, 8 runs: from 22 s (11 atoms, 1,190 k-points) to 1.7 min (66 atoms, 35 k-points, cell with vacuum) on 16 vCPUs (AMD EPYC), summing to 7.1 min.", "Together these used 5.0 vCPU-hours.", "These runs were for 4 cuts of its faces together."]}}